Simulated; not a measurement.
{"formula": "MgCoFe4O8", "space_group": "R3m", "property": "dielectric response", "method": {"name": "r²SCAN+U (U = 2.3 eV on Co and 2.5 eV on Fe) finite displacements for the vibrations and the Born charges, by forces and Berry phases, and HSE06 perturbation theory for the electronic permittivity, at 0 K, in its magnetic order", "program": "dft", "known_error": "In our tests of this method on magnetic insulators in which HSE06 gave a value, most of them with a U, the electronic permittivity was typically 5% from the measured one (12 crystals, whose mean errors reached 10%), and the static one typically 7% (15, many measured at room temperature, whose mean errors reached 21%)."}, "notes": ["Perturbation theory here doesn't take r²SCAN with spin, so the electronic permittivity is HSE06's, on the same structure.", "The indices and the reflectance, at normal incidence, hold well below the gap and above the vibrations, and the polarisability is by Clausius and Mossotti's relation. A single permittivity is a mean over directions, and the single index and the reflectance follow from the mean electronic permittivity. The principal indices are listed lowest first, and the birefringence is their spread.", "Tensors have x along a and y in the plane of a and b, and a Born tensor is that of the atom at its site's listed position, with a row for each direction of the field. An element's sites are numbered in the structure's order.", "The listed frequencies are harmonic, at Γ and transverse, with each degenerate set given once. Stability away from Γ wasn't calculated.", "The static permittivity is for a cell that keeps its shape, so it leaves out any part from a piezoelectric strain.", "The remaining notes are on the crystal's structure and ground state.", "In our tests on oxides, the gap in r²SCAN with a U missed measured ones by 0.5 eV on average, and was about as often too wide as too narrow.", "r²SCAN+U can choose the wrong magnetic order, or give one to a crystal that really has none."], "caution": "Some of these results are doubtful; see the notes after them.", "structure": {"cell": {"a": 5.946, "c": 14.593}, "sites": [["Mg", "3a", 0, 0, 0], ["Co", "3a", 0, 0, 0.3772], ["Fe", "3a", 0, 0, 0.6217], ["Fe", "9b", 0.1691, 0.8309, 0.8318], ["O", "3a", 0, 0, 0.2417], ["O", "3a", 0, 0, 0.7538], ["O", "9b", 0.1545, 0.8455, 0.0888], ["O", "9b", 0.1745, 0.8255, 0.5783]], "relaxed_in": "r²SCAN+U (U = 2.3 eV on Co and 2.5 eV on Fe)", "starting_structure": "a calculated one from the Materials Project"}, "values": {"static_permittivity": 14.4, "electronic_permittivity": 4.96, "ionic_permittivity": 9.48, "refractive_index": 2.23, "principal_refractive_indices": [2.18, 2.25, 2.25], "birefringence": 0.07, "reflectance_below_the_gap": 0.145, "electronic_polarisability_Å3_per_formula_unit": 20.2, "static_permittivity_tensor": [[16.1, 0, 0], [0, 16.1, 0], [0, 0, 11.2]], "electronic_permittivity_tensor": [[5.06, 0, 0], [0, 5.06, 0], [0, 0, 4.75]], "born_charges_e": [{"site": "Mg", "mean": 2.08, "tensor": [[1.86, 0, 0], [0, 1.86, 0], [0, 0, 2.5]]}, {"site": "Co", "mean": 2.35, "tensor": [[2.28, 0, 0], [0, 2.28, 0], [0, 0, 2.51]]}, {"site": "Fe1", "mean": 3.21, "tensor": [[3.08, 0, 0], [0, 3.08, 0], [0, 0, 3.49]]}, {"site": "Fe2", "mean": 3.56, "tensor": [[4.01, -0.07, -0.29], [-0.07, 3.93, 0.17], [-0.04, 0.02, 2.75]]}, {"site": "O1", "mean": -2.25, "tensor": [[-2.16, 0, 0], [0, -2.16, 0], [0, 0, -2.43]]}, {"site": "O2", "mean": -2.53, "tensor": [[-2.19, 0, 0], [0, -2.19, 0], [0, 0, -3.22]]}, {"site": "O3", "mean": -2.17, "tensor": [[-2.32, -0.05, 0.5], [-0.05, -2.38, -0.29], [0.35, -0.2, -1.83]]}, {"site": "O4", "mean": -2.34, "tensor": [[-2.7, 0.21, 0.56], [0.21, -2.46, -0.32], [0.56, -0.33, -1.88]]}], "infrared_active_frequencies_cm-1": [145, 187, 196, 204, 223, 251, 323, 331, 347, 364, 385, 395, 400, 462, 471, 474, 492, 517, 534, 550, 589, 658, 679], "permittivity_that_each_adds": [0.1, 0.0, 0.2, 0.46, 0.06, 0.34, 1.57, 3.35, 0.3, 0.03, 0.08, 0.16, 1.18, 0.14, 0.01, 0.01, 0.01, 0.49, 0.97, 0.01, 0.0, 0.01, 0.0], "other_optical_frequencies_cm-1": [126, 322, 380], "highest_polar_longitudinal_frequency_cm-1": 683}, "ground_state": {"method": "r²SCAN+U", "program": "dft", "energy_above_hull_meV_per_atom": 13, "magnetic_order": "ferrimagnetic"}, "notes_on_the_results": {"notes": ["Of the 9.48 that the ions add to the mean permittivity, 3.35 comes from the vibration at 331 cm⁻¹ (kinetic energy 80% O and 19% Fe), 1.57 from that at 323 cm⁻¹ (93% O) and 1.18 from that at 400 cm⁻¹ (53% O, 36% Fe and 11% Mg). The lowest vibration that adds 0.1 or more is at 196 cm⁻¹ (73% Co and 15% O), and adds 0.20. The polar vibrations' mean frequency, weighted by what each adds and taken over inverse squares, is 329 cm⁻¹. That leaves out those under 187 cm⁻¹, which together add only 0.10.", "The lowest optical vibration's kinetic energy is 93% Fe, and the highest one's 100% O.", "Where the gap without exact exchange is narrow or closed, as it is here, HSE06's electronic permittivity can be far off.", "For comparison, the crystal was relaxed again and calculated wholly in PBEsol, with a U of 3.32 eV on Co and 3.5 eV on Fe. Its volume there is 0.8% smaller. Its gap on the k-mesh is then 0.75 eV. That gives a mean electronic permittivity of 6.71 and a static one of 17.6, with the lowest vibration at 114 cm⁻¹. That relaxation, and any run in PBEsol with phonons or Berry phases, count in this record's times, but not in its values."]}, "run_times": {"this_property": ["r²SCAN+U finite-difference Γ-point phonons with their ground state (14 atoms, 5×5×5 k-mesh, spin-polarised): 7.4 min on 16 vCPUs (Intel Xeon).", "r²SCAN+U single point with Berry-phase polarisation, 17 runs (14 atoms, 5×5×5 k-mesh, spin-polarised): 25 s to 1.7 min each on 4 vCPUs (Intel Xeon), summing to 21 min.", "r²SCAN+U single point with Berry-phase polarisation, 6 runs (14 atoms, 5×5×5 k-mesh, spin-polarised): 21 to 32 s each on 16 vCPUs (Intel Xeon), summing to 2.6 min.", "HSE06 single point (14 atoms, 3×3×3 k-mesh, spin-polarised): 66 s on 16 vCPUs (Intel Xeon).", "HSE06 DFPT permittivity and Born charges with their ground state (14 atoms, 3×3×3 k-mesh, further k-points of its own for the field's response, spin-polarised): 5.5 min on 16 vCPUs (Intel Xeon).", "PBEsol+U single point, 6 runs (14 atoms, spin-polarised): from 6 s (50 k-points, light settings) to 26 s (400 k-points) on 4 vCPUs (AMD EPYC), summing to 82 s.", "PBEsol+U search for the lowest filling of the orbitals, 2 runs (14 atoms, 16 k-points, spin-polarised, light settings): 4 to 19 s each on 4 vCPUs (AMD EPYC).", "PBEsol+U relaxation (14 atoms, 5×5×5 k-mesh, spin-polarised, 5 steps): 19 s on 4 vCPUs (AMD EPYC).", "PBEsol+U single point with band energies (14 atoms, 320 k-points, bands at 101 k-points, spin-polarised): 22 s on 16 vCPUs (AMD EPYC).", "PBEsol+U single point with band energies, 2 runs (14 atoms, 320 k-points, spin-polarised): 23 s (bands at 20 k-points) and 23 s (bands at 11 k-points) on 4 vCPUs (AMD EPYC).", "PBEsol+U DFPT Γ-point phonons, permittivity and Born charges with their ground state (14 atoms, 196 k-points, further k-points of its own for the field's response, spin-polarised): 3.1 min on 16 vCPUs (Intel Xeon).", "Together these used 6.9 vCPU-hours."]}}